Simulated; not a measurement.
{"formula": "LaNi5", "space_group": "P6/mmm", "property": "vacancy", "of": {"defect": "La vacancy", "ends_as": "Ni on La's site, 4.9 Å from a vacancy of Ni", "charge": 0}, "method": {"name": "r²SCAN supercell, relaxed in a fixed cell", "program": "dft", "known_error": "In 25 pure metals the vacancy's energy was 0.3 eV from the measured one on average and up to 1.1 eV off; no alloy or metallic compound was checked, and of magnetic compounds only two oxides, whose O vacancies were 0.3 and 0.9 eV too high."}, "notes": ["Those differ slightly, which adds to the error of any difference between the runs, and can by itself fail a check.", "It is in a ferromagnetic supercell of 48 atoms that repeats every 9.3 Å.", "In the compound the chemical potential of La is at most its element's, and wherever it is lower, the vacancy costs less by as much.", "The remaining notes are on the crystal's structure and ground state.", "r²SCAN can give a metal moments that are too large, or that the real one lacks, and can choose the wrong order."], "values": {"formation_energy_with_its_atom_put_in_its_element_eV": 4.18, "the_same_with_no_atom_moved_eV": 5.08, "element_as": "double hcp La (space group P6_3/mmc)", "change_of_net_moment_muB": 3.5}, "structure": {"cell": {"a": 4.96, "c": 3.938}, "sites": [["La", "1a", 0, 0, 0], ["Ni", "2c", "1/3", "2/3", 0], ["Ni", "3g", 0.5, 0, 0.5]], "relaxed_in": "r²SCAN", "starting_structure": "a measured one from the Crystallography Open Database"}, "ground_state": {"method": "r²SCAN", "program": "dft", "energy_above_hull_meV_per_atom": 0, "magnetic_order": "ferromagnetic"}, "notes_on_the_results": {"notes": ["Relaxing moves the nearest atoms: 18 Ni by between 0.40 Å inwards and 0.04 Å outwards. One Ni atom moves into the empty site and leaves its own, so the defect is an antisite, 4.9 Å from a vacancy of Ni. The distances that shorten by 0.4 Å or more, to under 3.6 Å, are 1 La–Ni from 8.38 to 3.16 Å, 3 Ni–Ni from 7.00 to 2.66 Å, 2 Ni–Ni from 4.87 to 2.62 Å, 2 Ni–Ni from 6.33 to 2.64 Å, 1 Ni–Ni from 3.94 to 2.66 Å, 2 Ni–Ni from 7.85 to 2.68 Å and 2 more, which may include new bonds.", "A learned potential (PET-OMat) gave DFT its first guess, and found no other low minimum by pushing the atoms around this vacancy. The potential also relaxed nearby atoms of other elements into the empty site. Only its lowest result was a further starting structure for DFT, with one Ni moved in from 4.9 Å away, though the nearest Ni lies at 2.9 Å. That led to the lowest form, in which that Ni ends 0.8 Å from the site. A form with the site still empty could persist behind a barrier, which wasn't calculated. Such a search can miss a still lower form. Also relaxed: the same site from its first guess, 0.30 eV higher (its largest move is Ni's 0.33 Å)."]}, "run_times": {"this_property": ["The learned potential PET-OMat, relaxations of a supercell with a vacancy (47 atoms, 1 defect position): 28 s on 16 vCPUs (AMD EPYC).", "r²SCAN relaxation in a fixed cell (47 atoms, 3×3×3 k-mesh, spin-polarised, 6 steps): 63 s on 16 vCPUs (AMD EPYC).", "r²SCAN single point (6 atoms, 1,920 k-points, spin-polarised): 11 min on 4 vCPUs (Intel Xeon 6975P-C).", "r²SCAN single point (47 atoms, 3×3×3 k-mesh, spin-polarised): 26 min on 16 vCPUs (Intel Xeon).", "r²SCAN single point, 2 runs (spin-polarised): 13 s (6 atoms, 216 k-points) and 9.5 min (47 atoms, 3×3×3 k-mesh) on 4 vCPUs.", "r²SCAN single point (47 atoms, 240 k-points, spin-polarised): 18 min on 32 vCPUs (Intel Xeon).", "r²SCAN single point, 2 runs (47 atoms, 3×3×3 k-mesh, spin-polarised): 4.1 to 6.5 min each on 16 vCPUs (Intel Xeon).", "r²SCAN single point, 2 runs (47 atoms, spin-polarised): 34 s (3×3×3 k-mesh) and 3.0 min (240 k-points) on 16 vCPUs (AMD EPYC).", "r²SCAN relaxation in a fixed cell (47 atoms, 3×3×3 k-mesh, spin-polarised, 6 steps): 6.3 min on 4 vCPUs (Intel Xeon Platinum 8488C).", "r²SCAN relaxation in a fixed cell, 2 runs (3×3×3 k-mesh, spin-polarised): 5.5 min (47 atoms, 4 steps) and 6.2 min (48 atoms, 5 steps) on 16 vCPUs (Intel Xeon).", "Together these used 26 vCPU-hours.", "Its runs, timed or not, include those on the perfect crystal, but not any shared ones behind its element's energy.", "Besides those, the learned potential PET-OMat, relaxations with an atom of another element moved into the empty site: 4 min on 16 vCPUs (AMD EPYC), for 64 vacancies at once."]}}